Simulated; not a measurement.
{"formula": "TmNiSn", "space_group": "Pnma", "property": "plasma frequency and Fermi velocity", "method": {"name": "r²SCAN", "program": "Our DFT code and BoltzTraP2 26.3.1", "known_error": "In our tests on 28 metals, its plasma frequencies missed the measured ones by 13% in the median and were mostly too high, most of all in the magnets Fe and FeSn, at 1.7 and 2.6 times the measured."}, "notes": ["BoltzTraP2 interpolated the bands from 2655 irreducible k-points. The sums over the Fermi surface are at 300 K, without spin–orbit coupling. The plasma frequency is Drude's, unscreened. All electrons are taken to have one mean free path λ, which isn't calculated. Correlations that make electrons heavier are left out.", "The remaining notes are on the crystal's structure and ground state.", "Tm is calculated as trivalent, with its 4f electrons held in the core, so their moment and levels are left out. Its PAW file is pslibrary's, regenerated with an added f projector that was set by agreement with VASP.", "The ground state's values with spin–orbit coupling are our DFT code's without it, plus the changes that VASP finds in r²SCAN, since our DFT code can't add it with our PAW files that hold 4f electrons in the core."], "values": {"plasma_frequency_eV": 3.71, "rms_fermi_velocity_1e5_m_per_s": 4.64, "resistivity_times_mean_free_path_1e-16_ohm_m2": 17.5, "lowest_plasma_frequency_eV": 3.3, "highest_plasma_frequency_eV": 4.41, "resistivity_times_mean_free_path_along_best_axis_1e-16_ohm_m2": 12.1, "resistivity_times_mean_free_path_along_worst_axis_1e-16_ohm_m2": 24.7}, "structure": {"cell": {"a": 6.992, "b": 4.409, "c": 7.579}, "sites": [["Tm", "4c", 0.0132, 0.25, 0.2026], ["Ni", "4c", 0.298, 0.25, 0.9154], ["Sn", "4c", 0.1904, 0.25, 0.5871]], "relaxed_in": "r²SCAN", "starting_structure": "a calculated one from the Materials Project"}, "ground_state": {"method": "r²SCAN", "program": "our DFT code", "energy_above_hull_meV_per_atom": 0, "magnetic_order_without_4f_moments": "none"}, "notes_on_the_results": {"notes": ["The plasma frequency is 4.41 eV along b, 3.32 along a and 3.30 along c, with a root mean square of 3.71. On their own k-mesh, these sums have 0.48 states per eV and atom at the Fermi level.", "The resistivity times λ is 12.1 × 10⁻¹⁶ Ω m² along b, 20.5 along a and 24.7 along c, with a harmonic mean of 17.5."]}, "run_times": {"this_property": ["Our DFT code, r²SCAN single point with band energies, 11 runs (12 atoms, 192 k-points): from 11 s (bands at 69 k-points) to 44 s (bands at 1,001 k-points) on 16 vCPUs (AMD EPYC), summing to 5.1 min.", "BoltzTraP2, band interpolation and Boltzmann transport, 5 runs (12 atoms, 6 bands): from 3 s (69 irreducible k-points) to 41 s (2,655 irreducible k-points) on 4 vCPUs (AMD EPYC), summing to 57 s.", "Together these used 85 vCPU-minutes."]}}